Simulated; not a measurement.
{"formula": "C17H18O4", "space_group": "Cc", "property": "band gap", "method": {"name": "HSE06, without phonons or spin–orbit coupling, but for the values that name the coupling", "program": "dft", "known_error": ""}, "notes": ["Coordinates of k are in the reciprocal axes of the conventional cell."], "values": {"band_gap_eV": 3.38, "gap_type": "direct", "valence_top_at": "Γ", "conduction_bottom_at": "Γ", "least_direct_gap_eV": 3.38, "band_gap_with_spin_orbit_eV": 3.38}, "structure": {"cell": {"a": 21.327, "b": 7.609, "c": 8.882, "beta": 97.8}, "sites": [["C", "4a", 0, 0.0194, 0], ["C", "4a", 0.0077, 0.1519, 0.5742], ["C", "4a", 0.0142, 0.4999, 0.6848], ["C", "4a", 0.0436, 0.1447, 0.9881], ["C", "4a", 0.0641, 0.2495, 0.5839], ["C", "4a", 0.0674, 0.4193, 0.6393], ["C", "4a", 0.1086, 0.158, 0.0652], ["C", "4a", 0.1261, 0.1127, 0.217], ["C", "4a", 0.1546, 0.2301, -0.0159], ["C", "4a", 0.1881, 0.1368, 0.2866], ["C", "4a", 0.2166, 0.2503, 0.051], ["C", "4a", 0.2338, 0.204, 0.2047], ["C", "4a", 0.2476, 0.3684, 0.8258], ["C", "4a", 0.3146, 0.1958, 0.4177], ["C", "4a", 0.4024, 0.1468, 0.7638], ["C", "4a", 0.4546, 0.2676, 0.1212], ["C", "4a", 0.4577, 0.0926, 0.1728], ["H", "4a", 0.0171, 0.3663, 0.2262], ["H", "4a", 0.0293, 0.253, 0.9112], ["H", "4a", 0.0911, 0.0599, 0.2825], ["H", "4a", 0.1049, 0.1908, 0.5438], ["H", "4a", 0.1109, 0.4938, 0.6441], ["H", "4a", 0.1405, 0.2675, 0.8668], ["H", "4a", 0.2005, 0.1024, 0.4052], ["H", "4a", 0.2113, 0.4708, 0.8172], ["H", "4a", 0.2301, 0.257, 0.7538], ["H", "4a", 0.2905, 0.4216, 0.7899], ["H", "4a", 0.2902, 0.2813, 0.49], ["H", "4a", 0.3062, 0.058, 0.4437], ["H", "4a", 0.3652, 0.2223, 0.4371], ["H", "4a", 0.3547, 0.1718, 0.7889], ["H", "4a", 0.3656, 0.2854, 0.1388], ["H", "4a", 0.4151, 0.2433, 0.6818], ["H", "4a", 0.4358, 0.1562, 0.868], ["H", "4a", 0.4529, 0.4569, 0.4396], ["O", "4a", 0.2643, 0.3143, -0.0206], ["O", "4a", 0.2952, 0.234, 0.2615], ["O", "4a", 0.3996, 0.3589, 0.1107], ["O", "4a", 0.4016, 0.027, 0.2043]], "relaxed_in": "r²SCAN+rVV10", "starting_structure": "a measured one from the Crystallography Open Database"}, "ground_state": {"method": "r²SCAN+rVV10", "program": "dft", "energy_above_hull_meV_per_atom": 226, "band_gap_eV": 2.68, "magnetic_order": "none"}, "notes_on_the_results": {"notes": ["The conduction bands are as low at the zone-boundary point k = (1, 0, 0), to within 0.01 eV.", "Spin–orbit coupling doesn't change the gap in r²SCAN on this structure, and so is taken not to change HSE06's.", "The remaining notes are on the crystal's structure and ground state.", "Its volume ends 7% smaller than in the measured structure from which it began. The calculation leaves out thermal and zero-point expansion."]}, "run_times": {"this_property": ["HSE06 single point with band energies (78 atoms, 15 k-points, bands at 5 k-points): 52 s on 32 vCPUs (Intel Xeon).", "r²SCAN single point, 2 runs (78 atoms): 6 s (15 k-points) and 31 s (60 k-points) on 16 vCPUs.", "r²SCAN single point with band energies, 2 runs (78 atoms, 15 k-points): 38 s (bands at 12 k-points) and 58 s (bands at 51 k-points) on 16 vCPUs (Intel Xeon).", "r²SCAN+SOC single point with band energies (78 atoms, 15 k-points, with a search for the band edges over many further k-points): 93 s on 16 vCPUs (AMD EPYC).", "Together these used 88 vCPU-minutes.", "Of these, the runs added for a study of the band edges with spin–orbit coupling (methods run: r²SCAN, r²SCAN+SOC) used 60 vCPU-minutes.", "A calculation may also rest on runs that weren't added for it."]}}